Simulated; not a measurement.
{"formula": "Li3BN2", "space_group": "P4_2/mnm", "property": "lattice thermal conductivity", "of": {"temperature_K": 300}, "method": {"name": "harmonic phonons by finite displacements in r²SCAN", "program": "Our DFT code for the forces and phonopy 4.13 for the interpolation, with our own scripts for the force constants and sums", "known_error": "In our tests of r²SCAN, 11 of 136 crystals with a measured structure had an imaginary mode, and in 7 crystals whose lowest mode was at 20i to 73i cm⁻¹, VASP's lay within 9 cm⁻¹ of it."}, "notes": ["The remaining notes are on the crystal's structure and ground state.", "The gap in r²SCAN is typically 20 to 30% too narrow, by our tests."], "caution": "Some of these results are doubtful; see the notes after them.", "values": {"conductivity_W_per_m_K": null}, "structure": {"cell": {"a": 4.631, "c": 5.183}, "sites": [["Li", "2a", 0, 0, 0], ["Li", "4d", 0, 0.5, 0.25], ["B", "2b", 0, 0, 0.5], ["N", "4f", 0.2956, 0.2956, 0]], "relaxed_in": "r²SCAN", "starting_structure": "a measured one from the Crystallography Open Database"}, "ground_state": {"method": "r²SCAN", "program": "our DFT code", "energy_above_hull_meV_per_atom": 0, "magnetic_order": "none"}, "notes_on_the_results": {"notes": ["No conductivity was calculated, since the Boltzmann equation needs every phonon to be real.", "There are imaginary modes at 2 of the 10 wavevectors that were calculated. The lowest calculated mode is 93i cm⁻¹ at M. It has 90% of its kinetic energy on Li, and moves the atoms mostly along c. Li moves furthest. So the crystal would distort at 0 K, unless zero-point motion prevents it. Heat can make such a structure stable, which harmonic phonons can't show."]}, "run_times": {"this_property": ["Our DFT code, r²SCAN single point, 9 runs (12 atoms, 128 k-points): 7 to 12 s each on 4 vCPUs, summing to 92 s.", "Our DFT code, r²SCAN single point, 51 runs: from 5 s (24 atoms, 64 k-points) to 14 s (48 atoms, 32 k-points) on 16 vCPUs (AMD EPYC), summing to 8.2 min.", "Our DFT code, r²SCAN DFPT permittivity and Born charges with their ground state (12 atoms, 5×5×5 k-mesh, further k-points of its own for the field's response): 6 s on 16 vCPUs (AMD EPYC).", "phonopy, phonon spectrum and thermal properties from given force constants (12 atoms): 2 s on 4 vCPUs (AMD EPYC).", "phonopy, phonon density of states from given force constants (12 atoms): 2 s on 4 vCPUs (AMD EPYC).", "Together these used 2.3 vCPU-hours."]}}